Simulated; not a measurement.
{"formula": "Cr2SnV3(PO4)6", "space_group": "P1", "property": "band gap", "method": {"name": "HSE06, without phonons or spin–orbit coupling", "program": "dft", "known_error": "In our tests on 44 magnetic insulators of 3d metals, HSE06 missed the measured gap, mostly an edge of absorption, by 0.7 eV on average, and was usually too wide."}, "notes": ["HSE06 can hold up moments and open a false gap in a compound that is really a metal, as many with one d electron or a mixed valence are.", "HSE06 with spin–orbit coupling isn't set up here for magnets.", "Spin–orbit coupling, which is left out, may change this gap.", "Coordinates of k are in the reciprocal axes of the conventional cell.", "The remaining notes are on the crystal's structure and ground state.", "r²SCAN+U can choose the wrong magnetic order, or give one to a crystal that really has none.", "With a U, an order of the d orbitals can distort a crystal far more than it really does."], "caution": "The crystal's structure or ground state is in some doubt; see the notes after the results.", "structure": {"cell": {"a": 8.409, "b": 8.421, "c": 8.592, "alpha": 118.98, "beta": 91.31, "gamma": 118.79}, "sites": [["Cr", "1a", 0, 0, 0], ["Cr", "1a", 0.497, 0.0078, 0.5054], ["Sn", "1a", 0.8538, 0.2936, 0.1485], ["V", "1a", 0.1395, 0.7228, 0.8629], ["V", "1a", 0.3503, 0.291, 0.6468], ["V", "1a", 0.6432, 0.7251, 0.3622], ["P", "1a", 0.045, 0.8069, 0.2558], ["P", "1a", 0.2536, 0.5229, 0.4702], ["P", "1a", 0.4487, 0.2133, 0.9572], ["P", "1a", 0.5402, 0.7972, 0.0478], ["P", "1a", 0.7421, 0.4946, 0.5448], ["P", "1a", 0.9522, 0.2142, 0.7536], ["O", "1a", 0.0068, 0.5834, 0.1853], ["O", "1a", 0.058, 0.8468, 0.0974], ["O", "1a", 0.0963, 0.3396, 0.2704], ["O", "1a", 0.1032, 0.1804, 0.6834], ["O", "1a", 0.185, 0.6342, 0.6194], ["O", "1a", 0.245, 0.9742, 0.414], ["O", "1a", 0.2488, 0.0372, 0.9386], ["O", "1a", 0.3223, 0.4049, 0.5089], ["O", "1a", 0.3894, 0.8363, 0.0128], ["O", "1a", 0.4119, 0.7042, 0.4494], ["O", "1a", 0.4344, 0.175, 0.7591], ["O", "1a", 0.4993, 0.5795, 0.8951], ["O", "1a", 0.4998, 0.4341, 0.1148], ["O", "1a", 0.5578, 0.8391, 0.2479], ["O", "1a", 0.5829, 0.3116, 0.5616], ["O", "1a", 0.6011, 0.1707, 0.9854], ["O", "1a", 0.6769, 0.6096, 0.4981], ["O", "1a", 0.7463, 0.9741, 0.0676], ["O", "1a", 0.7503, 0.0443, 0.5969], ["O", "1a", 0.8059, 0.3725, 0.3919], ["O", "1a", 0.89, 0.8308, 0.3254], ["O", "1a", 0.9017, 0.6719, 0.7383], ["O", "1a", 0.9383, 0.1687, 0.9126], ["O", "1a", 0.9971, 0.439, 0.8283]], "relaxed_in": "r²SCAN+U (U = 1 eV on Cr and 1 eV on V)", "starting_structure": "a calculated one from the Materials Project"}, "values": {"band_gap_eV": 0.53, "gap_type": "direct", "valence_top_at": "zone-boundary point k = (0.5, 0, 0)", "conduction_bottom_at": "zone-boundary point k = (0.5, 0, 0)", "least_direct_gap_eV": 0.53, "band_gap_with_spin_orbit_eV": null, "sizes_of_the_largest_moments_within_atomic_spheres_μB": {"Cr": 3.2, "V": 1.51}}, "ground_state": {"method": "r²SCAN+U", "program": "dft", "energy_above_hull_meV_per_atom": 67, "band_gap_eV": 0.0, "band_gap_with_spin_orbit_eV": 0.0, "magnetic_order": "ferrimagnetic", "kind_of_order_is_decided_in_this_method": false}, "notes_on_the_results": {"notes": ["Both edges belong to the majority spin.", "The structure was relaxed as a metal's, since r²SCAN+U leaves it no gap.", "The remaining notes are on the crystal's structure and ground state.", "The crystal's relaxation began in space group R3 with 36 atoms in the primitive cell, and didn't keep that symmetry.", "The magnetic order is undecided, since the lowest states are too close to rank with confidence.", "The ground state's Fermi level lies less than 0.1 eV above a gap of about 0.5 eV, with 1 electron between them for every 36 atoms, and less than 0.1 eV below a gap of about 0.6 eV, with 1 hole between them for every 36 atoms.", "The crystal comes out as a metal with its U, which suits insulators: a U favours moments, and an order of charges or orbitals that would open a gap can be missed."]}, "run_times": {"this_property": ["HSE06 single point with band energies, 3 runs (36 atoms, 3×3×3 k-mesh, spin-polarised): from 3.1 min to 3.7 min (both of those: bands at 9 k-points) on 32 vCPUs (AMD EPYC), summing to 10 min.", "PBEsol+U single point, 2 runs (36 atoms, 8 k-points, spin-polarised): 29 to 51 s each on 4 vCPUs (AMD EPYC).", "PBEsol+U search for the lowest filling of the orbitals (36 atoms, 8 k-points, spin-polarised, light settings): 4.1 min on 4 vCPUs (AMD EPYC).", "Together these used 5.9 vCPU-hours."]}}